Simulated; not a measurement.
{"formula": "CdP2", "space_group": "I4_122", "property": "piezoelectric response", "method": {"name": "r²SCAN, from the Berry phases and stresses of strained cells, the Born charges and the vibrations at Γ, at 0 K", "program": "dft", "known_error": "In our tests of r²SCAN on three crystals like wurtzite, d₃₃ was 2 to 20% from the measured one, and a soft crystal's coefficients, or those whose electrons' and atoms' parts largely cancel, can be much further off."}, "notes": ["The coefficients are the independent ones of one domain, in Voigt's notation, with x along a and y in the plane of a and b. e is for a held strain, and d for a free crystal."], "structure": {"cell": {"a": 7.75, "c": 4.481}, "sites": [["Cd", "4a", 0, 0, 0], ["P", "8f", 0.4234, 0.25, 0.125]], "relaxed_in": "r²SCAN", "starting_structure": "a calculated one from the Alexandria database"}, "values": {"largest_longitudinal_e_C_per_m2": 0.0, "largest_longitudinal_d_pC_per_N": 0.0, "largest_shear_d_pC_per_N": 6.4, "size_of_hydrostatic_d_pC_per_N": 0.0, "largest_longitudinal_g_mV_m_per_N": 0.0, "largest_thickness_coupling_k2_percent": 0.0, "largest_shear_thickness_coupling_k2_percent": 0.7, "largest_clamped_film_e31f_C_per_m2": 0.28, "largest_harvesting_figure_GPa": 0.7, "e_C_per_m2": {"e14": -0.27}, "d_pC_per_N": {"d14": -6.4}, "elastic_constants_GPa": {"C11": 64.7, "C12": 45.6, "C13": 37.8, "C33": 115, "C44": 41.4, "C66": 42.4}}, "ground_state": {"method": "r²SCAN", "program": "dft", "energy_above_hull_meV_per_atom": 20, "magnetic_order": "none"}, "notes_on_the_results": {"notes": ["Its symmetry allows a shear response alone, and no longitudinal one. Of e₁₄, +0.01 comes from the electrons with the atoms held, and −0.28 from the atoms' shifts, to which the vibration at 156 cm⁻¹ (56% Cd and 44% P, by kinetic energy) gives −0.19.", "A plate's most nearly longitudinal thickness vibration has a coupling k² of under 0.1%, however the plate is cut. A shear thickness vibration's k² is up to 0.7%, with the normal along (x, y, z) = (0.59, 0.59, 0.56). Its motion is along (x, y, z) = (0.71, −0.71, 0.00), with an e of 0.12 C/m² in size and a stiffness at zero field of 19.4 GPa. The static permittivity along that normal is 13.4.", "In a film that its substrate holds in the plane, the transverse coefficient e₃₁,f, which is the charge on its faces for a stretch in the plane, is up to 0.28 C/m² in size, with the film's normal along (x, y, z) = (0.42, 0.89, 0.15). With that normal, e₃₁,f is +0.28 C/m² for a stretch along (x, y, z) = (0.61, −0.40, 0.68), against −0.23 for one across that. Of the +0.28, −0.01 comes from the electrons with the atoms held, and +0.29 from the atoms' shifts, to which the vibration at 156 cm⁻¹ (56% Cd and 44% P, by kinetic energy) gives +0.21. The harvesting figure e₃₁,f²/ε is up to 0.7 GPa, with the normal along (x, y, z) = (0.42, 0.89, 0.14), where the film's relative permittivity is 12.8.", "The largest shear coefficient of any cut is 6.4 pC/N in size, with the field along any direction normal to c, and the shear in the plane normal to the field. The crystal isn't polar, so an equal pressure on all sides gives no polarisation.", "The remaining notes are on the crystal's structure and ground state.", "The crystal lies 20 meV per atom above another structure of this formula, one from the Materials Project in space group P4_12_12.", "At its size, the gap in r²SCAN is typically 20 to 40% too narrow, by our tests, and can be under half the real one."]}, "run_times": {"this_property": ["r²SCAN DFPT Γ-point phonons, permittivity and Born charges with their ground state (6 atoms, 108 k-points, 9×9×9 k-mesh for the density and further k-points of its own for the field's response): 92 s on 4 vCPUs (AMD EPYC).", "r²SCAN single point with Berry-phase polarisation, 5 runs (6 atoms, 8×8×8 k-mesh): 19 to 49 s each on 4 vCPUs (AMD EPYC), summing to 3.0 min.", "Together these used 18 vCPU-minutes."]}}